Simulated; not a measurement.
{"material": "amorphous SiO₂/largely crystalline HfO₂ with an oxide layer of 50% Ti and 50% U", "family": "dipole layers between amorphous silica and largely crystalline hafnia", "design": {"dopant": "U", "codopant": "Ti", "share": 50}, "added_cations_1e14_per_cm2": {"Ti": 3.63, "U": 3.63}, "method": "Learned potentials made this structure. NEP89 quenched the two films, and PET-MAD relaxed them, and then, with every mass set to 25 u, melted the middle of the stack at 5000 K, held it at 3200 K for 4.5 ps, cooled it to 1400 K in 9 ps and then to 100 K, and relaxed it. r²SCAN at 500 eV (PAW, Γ point, dipole correction) then relaxed it for up to 12 steps, towards 0.12 eV/Å. Atoms tagged 0 stayed where the potentials put them, and those tagged 2 moved as one body. The undoped stacks' and crystalline oxides' values were calculated beforehand in the DFT code, with the same PAW files. A threshold shift is the vacuum step of a blank, which is the same stack with a layer of HfO₂, less this stack's.", "check_against_measurements": "This method missed its check: for six elements, differences between mean shifts were 0.32 V off, where 0.25 was allowed and predicting no change gives 0.44. That supports a large change's direction, and not its size. The other quantities are unchecked. Measured with Ti alone, in other stacks: about +0.25 V for 1 nm of its oxide (Maeng et al., Applied Physics Letters 96, 082905, 2010). No measured shift was compared for U.", "limits": "There is no silicon channel, gate metal or fixed charge, and the layer was put at the interface by hand. The potentials have no explicit long-range electrostatics. PET-MAD's energies favour large dipoles more than r²SCAN's do, so it probably exaggerates differences between layers. The slab's free faces can set its gap. The melt's height is fixed by an assumed volume for each oxide, which the added thickness mostly repeats.", "note": "This is one small glass. Its step scatters from glass to glass by 0.6 to 1.2 V, depending on the layer, so only the mean of many is a prediction. A state's shares are as the DFT code divides it among the atoms, and another division would give other shares.", "zero_of_the_shifts": "The blank only adds HfO₂ to HfO₂, which should shift nothing, yet its vacuum step lies 0.26 ± 0.05 V from that of the stack with no layer, for an unknown cause. So the zero of these shifts is unsure by about that much, and those from the blank were mostly more negative than the measured ones. This layer's mean shift is negative from the blank and positive from the stack with no layer, so the calculation doesn't show which way it moves a threshold.", "threshold_shift_of_all_cells_V": {"mean": -0.193, "standard_error": 0.068, "cells": 116, "mean_from_the_stack_with_no_layer": 0.072}, "r2SCAN": {"vacuum_step_hafnia_less_silica_eV": -1.799, "slab_gap_eV": 1.911, "highest_filled_state_shares": {"O": 0.9, "Si": 0.0, "Hf": 0.03, "U": 0.06, "Ti": 0.0}, "lowest_empty_state_shares": {"O": 0.13, "Si": 0.0, "Hf": 0.01, "U": 0.86, "Ti": 0.0}, "threshold_shift_V": 0.338, "largest_force_left_eV_per_angstrom": 0.114, "dopants": {"Ti": {"effective_coordination_number": 4.27, "oxygen_bond_angstrom": 1.872, "share_of_its_oxygens_on_Si": 0.28, "share_of_its_oxygens_on_Hf": 0.5}, "U": {"effective_coordination_number": 4.67, "oxygen_bond_angstrom": 2.01, "share_of_its_oxygens_on_Si": 0.24, "share_of_its_oxygens_on_Hf": 0.62}}, "Si_O_Si_bridges": 42, "oxygens_on_one_Si": 12, "O_O_bonds": 0}, "structure_from_the_learned_potentials": {"cell_angstrom": [10.5, 10.5, 30.0], "elements": "O Si O O O O O O O O O O O Si Si Si O O Si Si O O O O Si Si O Si Si O Si O Si O O O O Si O Si Si O O O Si O O O O O Si O O O O O O O Si O Si O Si O O Si Si Si Si O O O Hf O O Hf Hf O O O O O O O O O O O O Hf O O O Hf O Hf O O O O O O Hf O Hf O O Hf Hf Hf O O Hf O O O Hf Hf O O O O Hf O Hf Hf O Hf O Hf O Hf O O Hf Hf O O O Hf O O O Hf O O U Ti O U O O U O O O O O U O O O Ti O O O O O Ti O O Ti", "tags": "0110011100010000110011011111000110010011100000101001011000011110001100111112112222211121222111121121222111221121222211221121212211222112221112121111111111111111111111111111", "positions_angstrom": [[9.02, 7.674, 6.276], [5.58, 6.496, 12.084], [9.83, 5.968, 12.504], [6.569, 7.898, 8.885], [5.704, 0.952, 7.927], [3.232, 8.336, 13.372], [6.894, 6.089, 13.013], [2.531, 1.464, 10.25], [7.184, 9.766, 6.338], [5.627, 4.313, 5.71], [6.888, 3.154, 7.594], [1.426, 4.513, 12.004], [9.786, 10.264, 6.235], [10.114, 6.482, 6.614], [3.222, 9.884, 6.556], [6.782, 3.162, 5.966], [10.436, 9.226, 12.892], [5.667, 5.856, 17.816], [4.653, 4.762, 6.975], [9.652, 3.538, 6.25], [5.668, 5.954, 10.577], [1.66, 9.43, 9.878], [3.261, 10.345, 8.108], [5.759, 2.682, 10.026], [6.864, 4.594, 13.843], [1.977, 7.828, 9.949], [3.37, 7.804, 10.77], [5.429, 8.667, 15.903], [9.175, 4.836, 8.872], [6.327, 1.685, 5.475], [5.993, 0.391, 6.403], [7.313, 10.119, 10.369], [3.96, 8.699, 11.973], [0.166, 2.249, 6.109], [3.303, 5.57, 6.551], [6.363, 1.171, 12.157], [5.41, 5.811, 7.941], [2.508, 6.942, 6.968], [4.074, 2.36, 12.069], [5.65, 2.524, 11.673], [7.785, 8.78, 9.601], [2.224, 7.022, 8.56], [3.272, 8.268, 6.475], [9.987, 6.098, 8.206], [8.67, 9.215, 6.766], [1.891, 0.118, 5.934], [8.487, 7.871, 10.792], [4.352, 3.371, 7.812], [10.284, 2.542, 13.674], [10.084, 5.055, 5.803], [0.534, 0.724, 6.638], [9.962, 4.59, 10.257], [1.067, 7.062, 6.256], [1.774, 1.151, 12.825], [7.004, 0.816, 17.095], [8.748, 9.251, 8.388], [8.274, 3.358, 5.394], [9.363, 3.619, 7.833], [5.638, 2.512, 8.4], [4.56, 2.244, 16.809], [7.563, 0.153, 11.892], [3.6, 0.931, 20.775], [0.338, 5.473, 11.322], [4.597, 10.316, 5.835], [0.81, 0.624, 8.267], [6.348, 6.304, 9.141], [3.025, 1.153, 11.789], [3.747, 6.982, 14.124], [2.168, 0.381, 9.157], [7.698, 5.417, 9.136], [5.496, 8.129, 12.038], [0.903, 6.893, 10.728], [3.63, 2.154, 19.214], [4.388, 8.835, 17.151], [3.498, 4.573, 16.919], [1.931, 0.814, 24.173], [2.076, 4.855, 20.49], [9.236, 6.473, 19.508], [3.68, 7.213, 24.605], [3.68, 10.02, 24.546], [7.178, 10.022, 24.553], [7.182, 1.963, 24.604], [3.68, 4.771, 24.551], [7.156, 3.628, 21.013], [8.511, 8.855, 18.733], [7.234, 9.029, 21.063], [8.92, 4.817, 22.597], [3.728, 8.847, 20.836], [8.929, 7.539, 22.79], [8.929, 0.817, 24.176], [5.429, 10.065, 22.592], [2.369, 6.896, 17.668], [8.914, 3.403, 19.116], [0.257, 2.332, 18.87], [0.086, 8.97, 20.81], [1.93, 6.065, 24.178], [8.963, 7.568, 14.668], [6.974, 6.005, 20.225], [8.919, 10.066, 22.591], [1.985, 3.555, 18.989], [7.178, 4.773, 24.559], [5.429, 4.817, 22.596], [5.431, 0.816, 24.177], [0.196, 3.935, 20.892], [5.432, 4.751, 20.428], [1.929, 1.085, 18.748], [3.68, 1.961, 24.603], [0.181, 3.402, 23.078], [8.681, 10.006, 16.812], [3.686, 7.826, 18.897], [1.928, 4.813, 22.595], [6.983, 8.598, 16.529], [3.682, 8.651, 23.074], [1.931, 2.286, 22.786], [5.43, 7.538, 22.792], [1.928, 10.062, 22.59], [5.499, 10.045, 20.493], [8.791, 4.818, 20.534], [0.178, 10.021, 24.543], [0.181, 7.213, 24.603], [3.698, 3.582, 20.946], [8.279, 4.384, 14.554], [0.181, 8.65, 23.073], [0.629, 4.642, 15.257], [7.18, 3.406, 23.08], [9.338, 4.436, 16.314], [7.182, 7.215, 24.606], [3.681, 3.402, 23.077], [1.191, 6.589, 20.077], [1.811, 10.324, 20.449], [0.182, 1.962, 24.602], [8.929, 6.067, 24.181], [5.432, 2.289, 22.791], [9.492, 0.154, 15.106], [8.89, 10.164, 20.378], [5.431, 6.066, 24.181], [8.93, 2.29, 22.789], [0.179, 4.771, 24.548], [7.194, 3.593, 17.053], [7.359, 2.229, 18.607], [3.841, 6.019, 20.01], [1.93, 7.536, 22.788], [4.295, 5.985, 12.933], [7.18, 8.656, 23.077], [3.86, 10.272, 11.726], [5.464, 3.27, 19.012], [7.184, 7.147, 18.359], [10.219, 0.396, 13.403], [5.72, 4.547, 15.019], [0.346, 7.523, 18.569], [5.712, 8.314, 19.234], [10.242, 2.815, 16.995], [1.449, 3.3, 13.805], [3.112, 3.6, 14.339], [5.074, 7.394, 14.997], [0.07, 1.014, 20.536], [4.864, 0.482, 18.709], [2.562, 6.395, 14.982], [8.825, 7.728, 12.866], [8.261, 6.122, 17.141], [5.296, 10.149, 15.247], [8.994, 0.88, 12.132], [5.384, 4.162, 16.755], [9.17, 0.793, 18.401], [10.346, 8.654, 17.072], [6.344, 3.695, 12.558], [7.602, 9.425, 12.962], [0.268, 5.634, 17.445], [5.172, 0.586, 16.855], [7.12, 0.885, 20.163], [1.997, 8.965, 18.968], [2.038, 5.486, 16.478]]}, "structure_after_r2SCAN": {"cell_angstrom": [10.5, 10.5, 30.0], "elements": "O Si O O O O O O O O O O O Si Si Si O O Si Si O O O O Si Si O Si Si O Si O Si O O O O Si O Si Si O O O Si O O O O O Si O O O O O O O Si O Si O Si O O Si Si Si Si O O O Hf O O Hf Hf O O O O O O O O O O O O Hf O O O Hf O Hf O O O O O O Hf O Hf O O Hf Hf Hf O O Hf O O O Hf Hf O O O O Hf O Hf Hf O Hf O Hf O Hf O O Hf Hf O O O Hf O O O Hf O O U Ti O U O O U O O O O O U O O O Ti O O O O O Ti O O Ti", "tags": "0110011100010000110011011111000110010011100000101001011000011110001100111112112222211121222111121121222111221121222211221121212211222112221112121111111111111111111111111111", "positions_angstrom": [[9.02, 7.674, 6.276], [5.622, 6.623, 12.011], [9.9, 5.99, 12.494], [6.569, 7.898, 8.885], [5.704, 0.952, 7.927], [3.356, 8.594, 13.239], [6.966, 6.228, 12.892], [2.522, 1.534, 10.192], [7.184, 9.766, 6.338], [5.627, 4.313, 5.71], [6.888, 3.154, 7.594], [1.511, 4.56, 11.906], [9.786, 10.264, 6.235], [10.114, 6.482, 6.614], [3.222, 9.884, 6.556], [6.782, 3.162, 5.966], [10.57, 9.283, 12.814], [5.749, 6.023, 17.95], [4.653, 4.762, 6.975], [9.652, 3.538, 6.25], [5.653, 5.966, 10.558], [1.658, 9.456, 9.898], [3.261, 10.345, 8.108], [5.8, 2.697, 10.012], [6.945, 4.744, 13.711], [2.0, 7.857, 9.929], [3.426, 7.868, 10.688], [5.54, 8.939, 15.694], [9.175, 4.836, 8.872], [6.327, 1.685, 5.475], [5.993, 0.391, 6.403], [7.288, 10.135, 10.346], [4.063, 8.836, 11.804], [0.166, 2.249, 6.109], [3.303, 5.57, 6.551], [6.485, 1.264, 12.168], [5.41, 5.811, 7.941], [2.508, 6.942, 6.968], [4.144, 2.425, 12.048], [5.724, 2.582, 11.651], [7.771, 8.798, 9.584], [2.224, 7.022, 8.56], [3.272, 8.268, 6.475], [9.987, 6.098, 8.206], [8.67, 9.215, 6.766], [1.891, 0.118, 5.934], [8.522, 7.893, 10.742], [4.352, 3.371, 7.812], [10.355, 2.679, 13.498], [10.084, 5.055, 5.803], [0.534, 0.724, 6.638], [9.97, 4.608, 10.256], [1.067, 7.062, 6.256], [1.87, 1.192, 12.765], [7.108, 1.164, 16.853], [8.748, 9.251, 8.388], [8.274, 3.358, 5.394], [9.363, 3.619, 7.833], [5.638, 2.512, 8.4], [4.663, 2.573, 16.462], [7.641, 0.208, 11.831], [3.706, 1.304, 20.493], [0.375, 5.504, 11.277], [4.597, 10.316, 5.835], [0.81, 0.624, 8.267], [6.348, 6.304, 9.141], [3.102, 1.236, 11.697], [3.834, 7.25, 14.018], [2.168, 0.381, 9.157], [7.698, 5.417, 9.136], [5.589, 8.25, 11.877], [0.922, 6.944, 10.722], [3.71, 2.498, 18.935], [4.466, 9.01, 16.904], [3.633, 4.922, 16.708], [2.031, 1.184, 23.848], [2.169, 5.233, 20.184], [9.245, 6.834, 19.166], [3.78, 7.583, 24.28], [3.78, 10.39, 24.22], [7.279, 10.392, 24.228], [7.282, 2.334, 24.278], [3.781, 5.141, 24.226], [7.263, 3.971, 20.61], [8.659, 9.22, 18.463], [7.343, 9.38, 20.737], [9.021, 5.187, 22.272], [3.794, 9.233, 20.532], [9.029, 7.909, 22.464], [9.03, 1.187, 23.85], [5.529, 10.435, 22.267], [2.418, 7.099, 17.566], [9.059, 3.868, 18.737], [0.372, 2.709, 18.633], [0.188, 9.336, 20.494], [2.031, 6.435, 23.852], [9.097, 7.584, 14.566], [7.091, 6.421, 20.117], [9.02, 10.436, 22.266], [2.078, 3.943, 18.662], [7.278, 5.143, 24.234], [5.53, 5.187, 22.271], [5.532, 1.186, 23.852], [0.292, 4.244, 20.576], [5.524, 5.152, 19.998], [2.02, 1.441, 18.471], [3.78, 2.331, 24.278], [0.281, 3.772, 22.752], [8.767, 10.34, 16.594], [3.761, 8.158, 18.659], [2.028, 5.183, 22.27], [7.089, 8.926, 16.322], [3.782, 9.021, 22.749], [2.031, 2.656, 22.461], [5.531, 7.908, 22.467], [2.028, 10.432, 22.265], [5.601, 10.421, 20.186], [8.89, 5.187, 20.239], [0.278, 10.391, 24.218], [0.281, 7.583, 24.278], [3.814, 3.957, 20.599], [8.372, 4.537, 14.388], [0.281, 9.02, 22.748], [0.738, 4.866, 15.086], [7.281, 3.777, 22.755], [9.368, 4.696, 16.149], [7.282, 7.585, 24.281], [3.781, 3.772, 22.752], [1.154, 6.924, 19.861], [1.914, 10.677, 20.148], [0.282, 2.332, 24.277], [9.029, 6.437, 23.855], [5.533, 2.659, 22.466], [9.605, 0.386, 14.896], [8.988, 10.538, 20.094], [5.532, 6.436, 23.856], [9.031, 2.66, 22.464], [0.279, 5.141, 24.223], [7.328, 3.888, 16.81], [7.507, 2.609, 18.372], [3.869, 6.42, 19.843], [2.03, 7.906, 22.463], [4.329, 6.184, 12.88], [7.28, 9.026, 22.752], [3.983, 10.396, 11.496], [5.544, 3.543, 18.672], [7.287, 7.482, 18.216], [10.356, 0.486, 13.196], [5.806, 4.81, 14.879], [0.43, 7.885, 18.302], [5.793, 8.664, 18.988], [10.381, 3.088, 16.727], [1.508, 3.41, 13.719], [3.135, 3.884, 14.223], [5.211, 7.63, 14.826], [0.176, 1.379, 20.27], [4.899, 0.781, 18.394], [2.605, 6.774, 14.893], [8.95, 7.793, 12.778], [8.172, 6.408, 16.918], [5.362, 10.409, 15.022], [9.109, 0.903, 11.922], [5.434, 4.404, 16.599], [9.248, 1.178, 18.175], [10.455, 8.989, 16.788], [6.404, 3.794, 12.489], [7.721, 9.497, 12.929], [0.251, 6.026, 17.151], [5.303, 0.93, 16.571], [7.188, 1.238, 19.886], [2.086, 9.313, 18.651], [2.075, 5.739, 16.269]]}, "run_times": ["melt and quench of 2 cells with the learned potential PET-MAD, 64 runs (172 atoms): 2,239 to 7,518 s each on 4 vCPUs (AMD EPYC, Intel Xeon).", "r²SCAN relaxation, 127 runs (172 atoms): 419 to 7,161 s each on 16 vCPUs (AMD EPYC, Intel Xeon).", "HSE06 single point, 3 runs (172 atoms): 728 to 854 s each on 16 vCPUs (AMD EPYC)."]}